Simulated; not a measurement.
{"formula": "Be2B", "space_group": "Fm-3m", "property": "the thermal expansion, the Grüneisen parameter, and the volume and bulk modulus when warm", "method": {"name": "quasi-harmonic phonons, starting from the crystal as relaxed in r²SCAN", "program": "The DFT code; the learned potential PET-OMAD; the learned potential PET-MAD; the learned potential PET-OMat", "settings": {"functional": "r2SCAN", "axes": false}, "run_in": "r²SCAN", "by_quantity": ["bulk modulus: r²SCAN, Reuss's bound at 300 K", "Grüneisen parameter, linear thermal expansion: r²SCAN, quasi-harmonic to first order, at 300 K", "heat capacity: r²SCAN, quasi-harmonic to first order, at constant pressure, with the electrons' part, if any, at 300 K", "mean linear thermal expansion: r²SCAN, quasi-harmonic to first order"], "in_general": "Phonons at a few wavevectors are calculated with the crystal pulled and pushed, after relaxing it in the chosen functional. Grüneisen's relation gives the expansion, at the volume of 0 K. Further anharmonicity and magnetic disorder are left out. For 50 simple crystals at 300 K, PBEsol and r²SCAN were typically 5–10% off measurement, and one time in ten a quarter off (Adachi, 2009; Corruccini and Gniewek, 1961; others). The DFT code gives the forces and stresses. Our own scripts take the compliance and the phonons by finite differences, and sum over the modes. Learned potentials, on structures that they relaxed, usually guide the choice of wavevectors and swelling.", "caveats": ["Learned potentials only chose its wavevectors and screened its stability.", "This first-order formula was chosen here over the full quasi-harmonic one because it matched measured expansions better, and this crystal may have been among those compared."]}, "values": {"mean_linear_thermal_expansion_at_300_K_by_r²SCAN_in_10⁻⁶/K": 9.0, "mean_linear_thermal_expansion_from_300_to_1000_K_by_r²SCAN_in_10⁻⁶/K": 12.8, "mean_Grüneisen_parameter_at_300_K_by_r²SCAN": 1.17, "thermal_pressure_coefficient_at_300_K_by_r²SCAN_in_MPa/K": 3.77, "Reuss_bulk_modulus_at_300_K_by_r²SCAN_in_GPa": "139.0 (and 146.6 at 0 K without vibrations)", "heat_capacity_at_constant_pressure_at_300_K_by_r²SCAN_in_J/(K·mol_of_atoms)": 15.9, "volume_at_300_K_with_vibrations_by_r²SCAN_in_Å³_per_atom": "8.12 (and 7.96 without them)", "mean_linear_thermal_expansion_at_300_K_in_the_full_quasi-harmonic_approximation_by_r²SCAN_in_10⁻⁶/K": 9.2, "share_of_the_positive_part_of_the_expansion_at_300_K_that_modes_with_a_negative_Grüneisen_parameter_cancel_by_r²SCAN_in_%": 0}, "structure": {"cell": {"a": 4.571}, "sites": [["Be", "8c", 0.25, 0.25, 0.25], ["B", "4a", 0, 0, 0]], "relaxed_in": "r²SCAN", "starting_structure": "a measured one from the Crystallography Open Database"}, "notes_on_the_results": {"notes": ["Thermal expansion, quasi-harmonic to first order, in the DFT code with r²SCAN. The phonons are frozen waves at 2 special wavevectors, in supercells of up to 12 atoms, with the crystal pulled and pushed by up to 0.8%. The wavevectors were chosen by the learned potentials PET-OMAD and PET-MAD, which give 7.7 and 11.0 × 10⁻⁶/K for the mean coefficient, on structures that the potentials relaxed and DFT didn't. In our tests such a set typically missed a denser one's mean coefficient by 1%, and one time in ten by 4%.", "At 300 K the mean linear coefficient is 9.0 × 10⁻⁶/K. The mean coefficient is 0.8 at 100 K, 5.3 at 200 K, 11.1 at 400 K, 12.3 at 500 K, 13.5 at 700 K, 14.3 at 1000 K and 14.7 at 1300 K, and averages 12.8 from 300 to 1000 K. The modes and the stiffness are kept as at 0 K, so a real crystal's coefficient usually rises further when hot.", "At 300 K the coefficient is the mean Grüneisen parameter, 1.17, times the heat capacity, 3.22 J/(K cm³), over three times the bulk modulus, 140.2 GPa by Reuss's bound, all at the volume that zero-point motion gives at 0 K. The first two multiply to the thermal pressure coefficient, by which the pressure rises at fixed volume: 3.77 MPa/K. The full quasi-harmonic approximation, which lets the crystal soften as it swells and here, as a simplification, takes each frequency as a straight line in the strain, gives 9.2 × 10⁻⁶/K, which is no surer.", "The lowest third of the modes, at 374 cm⁻¹ on average and with 77% of their kinetic energy on Be, have a Grüneisen parameter of 0.94, and add 2.9 × 10⁻⁶/K to the mean coefficient. For the middle third (494 cm⁻¹, 90% on Be) those are 1.26 and 3.3, and for the highest (658 cm⁻¹, 67% on B) 1.45 and 2.7. In our test, a finer set of wavevectors typically moved such a parameter by under 0.1, but by up to 0.4, and a frequency by up to 6%. The electrons add 0.1 × 10⁻⁶/K to the mean coefficient. No mode at these wavevectors has a negative Grüneisen parameter.", "Zero-point motion changes the static crystal's volume by +1.68%, and warming to 300 K by a further +0.31%, which makes 8.12 Å³ per atom. That takes the bulk modulus from the static crystal's 146.6 GPa to 139.0. The heat capacity at 300 K is 15.7 J/(K·mol of atoms) at constant volume, and 15.9 at constant pressure. Of each, 0.2 is the electrons'.", "The calculated modes' frequencies follow, in cm⁻¹ at the volume of 0 K, with each one's Grüneisen parameter under an even pressure in brackets. At q = (1/4, 1/4, 1/4), which stands for 25.0% of the zone: 2 × 225 (0.65), 357 (1.01), 464 (1.37), 2 × 469 (1.75), 617 (1.52), 2 × 678 (1.45). At q = (3/4, 1/4, 1/4), which stands for 75.0% of the zone: 381 (1.05), 393 (0.75), 452 (1.25), 458 (1.17), 513 (1.05), 536 (1.17), 639 (1.23), 666 (1.57), 667 (1.53). Here q is in the reciprocal axes of the conventional cell.", "In DFT the crystal is stable at the wavevectors that were calculated, near the volume that zero-point motion gives it, and hasn't been tested elsewhere. The electrons are smeared by 0.25 eV, which can hide an instability that comes from states near the Fermi level. The crystal is stable throughout the zone in the learned potentials PET-OMAD, PET-MAD and PET-OMat, on structures that the potentials relaxed and DFT didn't. Left out are defects, melting and other changes of phase, and any anharmonicity beyond the modes' shift with strain."], "on_the_method": {"caveats": ["The wavevectors were chosen by the learned potentials PET-OMAD and PET-MAD, which give 7.7 and 11.0 × 10⁻⁶/K for the mean coefficient, on structures that the potentials relaxed and DFT didn't. In our tests such a set typically missed a denser one's mean coefficient by 1%, and one time in ten by 4%.", "For the middle third (494 cm⁻¹, 90% on Be) those are 1.26 and 3.3, and for the highest (658 cm⁻¹, 67% on B) 1.45 and 2.7. In our test, a finer set of wavevectors typically moved such a parameter by under 0.1, but by up to 0.4, and a frequency by up to 6%."]}}, "run_times": {"this_calculation": ["The learned potential PET-OMAD, relaxation, and quasi-harmonic phonons in supercells (3-atom unit cell): 38 s on 4 vCPUs (AMD EPYC).", "The learned potential PET-MAD, relaxation, and quasi-harmonic phonons in supercells (3-atom unit cell): 61 s on 4 vCPUs (AMD EPYC).", "The learned potential PET-OMat, relaxation, and quasi-harmonic phonons in supercells (3-atom unit cell): 37 s on 4 vCPUs (AMD EPYC).", "r²SCAN single point, 6 runs (3 atoms, 18×18×18 k-mesh): 2 to 3 s each on 4 vCPUs (AMD EPYC), summing to 17 s.", "r²SCAN single point, 10 runs (12 atoms, 300 k-points): 5 to 12 s each on 16 vCPUs, summing to 80 s.", "Together these used 32 vCPU-minutes."]}}